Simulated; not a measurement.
{"formula": "Bi2MgTe4", "space_group": "R-3m", "property": "refractive index and optical absorption", "method": {"name": "r²SCAN+rVV10 by independent particles, moved to HSE06's gap, without excitons, local fields, phonons or spin–orbit coupling", "program": "dft", "known_error": "In our test on PbTe, whose gap spin–orbit coupling nearly closes, this method falsely made it a solar cell of 28% efficiency."}, "notes": ["Local fields would lower the index and the absorption most for light polarised perpendicular to its layers. In our tests on four layered semiconductors, that index less the one within the layers was 0.2 to 0.6 too high, so a large birefringence may be half the real one, and a small one many times too small or of the wrong sign. If p, d or f levels of Bi and Te form a band edge, spin–orbit coupling mixes them, which can brighten a weak or forbidden transition, though not one that parity forbids.", "The onsets share the error of HSE06's gap. In our tests on 56 compounds of Tl, Pb or Bi, HSE06 without spin–orbit coupling missed the measured gap by 0.5 eV on average, and was usually too wide.", "The remaining notes are on the crystal's structure and ground state.", "The ground state's two gaps alone don't show whether spin–orbit coupling has inverted the bands.", "Without spin–orbit coupling, the gap in r²SCAN+rVV10 of a compound of Pb, Bi or Po can be far wider than the real one, as it is in PbTe and Bi₂Te₃.", "With spin–orbit coupling a gap in r²SCAN+rVV10 is usually too narrow, unless the bands are inverted, so it needn't be nearer the real one than the gap without."], "caution": "Some of these results are doubtful; see the notes after them.", "structure": {"cell": {"a": 4.347, "c": 41.814}, "sites": [["Bi", "6c", 0, 0, 0.4224], ["Mg", "3a", 0, 0, 0], ["Te", "6c", 0, 0, 0.1301], ["Te", "6c", 0, 0, 0.2947]], "relaxed_in": "r²SCAN+rVV10", "starting_structure": "a calculated one, made by putting other elements into a structure from the Materials Project or the Crystallography Open Database and relaxing it with the learned potential PET-OMat"}, "values": {"refractive_index_at_long_wavelengths": 4.09, "electronic_permittivity": 16.7, "refractive_index_at_589_nm": 6.36, "refractive_index_at_589_nm_by_polarisation": {"across c": 6.37, "along c": 6.38}, "birefringence_at_long_wavelengths": 0.072, "birefringence_at_589_nm": 0.003, "abbe_number": null, "onset_of_direct_absorption_at_1_per_μm_eV": 1.53, "onset_above_band_gap_eV": 0.35, "onset_of_direct_absorption_at_10_per_μm_eV": 1.78, "direct_absorption_at_589_nm_per_μm": 27, "efficiency_of_an_ideal_solar_cell_0.5_μm_thick_by_direct_absorption_percent": 24.9}, "ground_state": {"method": "r²SCAN+rVV10", "program": "dft", "energy_above_hull_meV_per_atom": 9, "magnetic_order": "none"}, "notes_on_the_results": {"notes": ["Spin–orbit coupling takes much of HSE06's gap, so this spectrum, which lacks it, may be far from the real one.", "Every transition is moved up by 0.15 eV, which makes the least direct gap 1.18 eV, as in HSE06. That is also its band gap.", "The transition across r²SCAN+rVV10's least direct gap, at Γ, is weak: its Kane energy 2|p|²/m is 0.68 eV, as a mean over polarisations (0.00 across c and 2.0 along c). The first transition at that point whose mean Kane energy is 1 eV or more lies 0.48 eV higher.", "Direct absorption that is under 1 per μm, but can still matter in a thick piece, begins at the least direct gap of 1.18 eV.", "The polarisations' onsets lie close together: their spread, from where one reaches 1 per μm to where all do, is 0.04 eV.", "Up to 8 eV, the mean ε₂, smoothed, has peaks of 42 at 2.9 eV and 4.9 at 7.4 eV.", "Light of 589 nm lies above the direct gap, so the index there is the real part of a complex one, which we haven't tested and which can change fast with the wavelength. The mean index doesn't rise from 656 nm to 486, where it is 5.59 and 5.39, so it has no Abbe number.", "Sunlight (AM1.5G) offers 40.8 mA/cm² above the band gap of 1.18 eV, of which a film 500 nm thick on a mirror, with no reflection at its front, absorbs 30.7. With only the radiative loss of a perfect absorber with that gap, a film's efficiency would be 24.9%.", "Spin–orbit coupling, which is left out, narrows the least direct gap by 1.06 eV, and may move the onsets by as much. A solar cell's efficiency could be far from this one.", "Spin–orbit coupling may invert these bands, which would make this spectrum's edge false."]}, "run_times": {"this_property": ["HSE06 single point with band energies (7 atoms, 100 k-points, bands at 5 k-points): 84 s on 16 vCPUs (Intel Xeon).", "r²SCAN+rVV10 single point with independent-particle optics, 2 runs (7 atoms, 100 k-points): 17 s (1 k-point for the optics, 13 empty bands) and 1.7 min (40 empty bands) on 4 vCPUs (AMD EPYC).", "Together these used 30 vCPU-minutes."]}}